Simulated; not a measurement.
{"formula": "CuCdGaS3", "space_group": "Cm", "property": "point defect", "of": {"defect": "Si on Ga's site"}, "method": {"name": "r²SCAN supercell at one k-point, searched from several starting structures in PBEsol, corrected for its size, and set against HSE06's band edges", "program": "VASP 6.6.1, with our DFT code for the band edges and the permittivity, and pydefect 0.10.1 for the correction", "known_error": "Twenty donors' levels were 0.15 eV from measured ones on average, but the seven deeper than 0.1 eV were 0.4 off and the worst 1.4; formation energies were 0.5 eV off for Schottky and Frenkel pairs, nearly all in halides, and a like calculation of neutral oxygen vacancies was 0.8 eV off."}, "notes": ["Charges from +1 to −1 were calculated, in a supercell of 48 atoms whose images lie 9.5 Å apart. There, at one mean-value k-point, away from Γ, VASP relaxed twelve defect structures with PBEsol, and then, with r²SCAN, the best at each charge that the defect held. A relaxation stops, often at its first step in the second functional, once it is predicted to gain under 4 meV more in the first or 8 meV in the second, and that gain is counted. One that runs out of steps may have up to 50 meV left. The size correction (after Kumagai and Oba) uses a static permittivity of 9.8 to 11.1 by axis.", "Only the nearest neighbours are listed, so longer bonds may be left out.", "The remaining notes are on the crystal's structure and ground state.", "r²SCAN puts Cu's and Ag's filled d levels too high, so such a compound's gap is typically 0.6 to 1.1 eV too narrow, and can close."], "structure": {"cell": {"a": 12.859, "b": 3.847, "c": 5.548, "beta": 115.39}, "sites": [["Cu", "2a", 0, 0, 0], ["Cd", "2a", 0.3315, 0, 0.3166], ["Ga", "2a", 0.6579, 0, 0.6318], ["S", "2a", 0.1497, 0, 0.87], ["S", "2a", 0.5075, 0, 0.2279], ["S", "2a", 0.8307, 0, 0.6121]], "relaxed_in": "r²SCAN", "starting_structure": "a calculated one, made by putting other elements into a structure from the Materials Project or the Crystallography Open Database and relaxing it with the learned potential PET-OMat"}, "values": {"host_band_gap_eV": 1.42, "stable_charges": [1, 0], "transition_levels": [{"charges": "+1/0", "above_valence_band_eV": 1.39, "below_conduction_band_eV": 0.02, "kind": "shallow donor"}], "formation_energy_with_fermi_level_at_valence_band_top_eV": {"+1": -0.15, "0": 1.24, "-1": 3.36}, "formation_energy_with_fermi_level_in_mid_gap_eV": 0.56, "growth_for_these_energies": {"favours_the_defect": "most", "chemical_potentials_from_elements_at_0_K_eV": {"Si": -0.36, "Ga": -0.75}, "in_equilibrium_with": ["the phases into which the crystal would decompose, in its place", "solid CdS from the Materials Project", "solid CuGaS₂ from the Materials Project", "solid Cu₄Si from our own calculations", "solid Cd₄SiS₆ from the Materials Project", "solid Cu₂CdSiS₄ from the Materials Project"]}}, "ground_state": {"method": "r²SCAN", "program": "our DFT code", "energy_above_hull_meV_per_atom": 28, "magnetic_order": "none"}, "notes_on_the_results": {"notes": ["Aligned by the mean electrostatic potential, HSE06's valence-band top lies 0.68 eV below r²SCAN's, and its conduction-band bottom 0.17 eV above r²SCAN's, whose gap is 0.57 eV with the supercell's settings. Unless it is said below, a deep level stays put while those edges move, so its depth changes by that edge's shift.", "The level (+1/0) is shallow: no deeper state of its electron was found by a search that began in PBEsol, and a hydrogen-like model with a calculated band mass of 0.16 free-electron masses binds it by roughly 0.021 eV. No negative state was found to be stable in the gap (though the crossing (+1/−1) lies only 0.34 eV inside the conduction band).", "At a charge of +1, it has 4 S at 2.12 to 2.22 Å, where Ga had 4 S at 2.25 to 2.36 Å.", "At a charge of −1 it or the atoms near it can rearrange, but the best such structure that was found misses being stable by 0.70 eV where it comes nearest: it has 3 S at 2.19 to 2.36 Å, where Ga had 4 S at 2.25 to 2.36 Å (of which 1 S is now 3.81 Å away), and lies 1.4 Å off the site.", "These energies put the crystal 28 meV per atom above its competing phases of other formulas, which is within the functional's error, so it is taken as level with them, which narrows the chemical potentials' range or fixes them.", "With the Fermi level less than 0.15 eV above the valence-band top its energy is below zero, so it would form until it had pushed the Fermi level back."]}, "run_times": {"this_property": ["Our DFT code, r²SCAN single point (6 atoms, 64 k-points): 9 s on 4 vCPUs (AMD EPYC).", "Our DFT code, HSE06 single point with band energies (6 atoms, 135 k-points, bands at 1 k-point): 70 s on 16 vCPUs (AMD EPYC).", "Our DFT code, r²SCAN single point with band energies (6 atoms, 144 k-points, bands at 4 k-points): 10 s on 4 vCPUs (AMD EPYC).", "Our DFT code, r²SCAN DFPT Γ-point phonons, permittivity and Born charges with their ground state (6 atoms, 320 k-points, further k-points of its own for the field's response): 63 s on 16 vCPUs (AMD EPYC).", "pydefect, finite-size charge corrections, 17 runs: 2 to 4 s each on 4 vCPUs, summing to 41 s.", "Its runs, timed or not, include those on the perfect crystal, and any on an element, but not those behind its hull of competing phases."]}}